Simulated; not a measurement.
{"reaction": "ZrEt4 → ZrHEt3 + C2H4", "what": "β-Hydride elimination from Et in tetraethylzirconium, in the gas", "ligands": {"Et": "ethyl"}, "about": "Each species is calculated as one uncharged molecule in vacuum, in its lowest form found, whatever its form in a real solid, liquid or vapour. Molecules are chosen to fill series, and some have never been made.", "series": ["β-Hydride elimination from Et in MEt4, in the gas", "β-Hydride elimination from X in ZrX4, in the gas", "β-Hydride elimination from Et in ZrEt3Z, in the gas", "β-Hydride elimination from Et in ZrEtZ3, in the gas"], "method": {"program": "The DFT code, in Gaussian basis sets, with all electrons and scalar relativity (X2C).", "structures": "Shapes, conformers and spins were searched with the learned potential OrbMol-v2. The lowest few of each spin were then relaxed in PBE0-D3(BJ), which also gave the harmonic vibrations. That used x2c-TZVPPall on C and H, and the energies' basis on other atoms.", "energies": "Single points on those structures, each with a search for lower electronic states, in x2c-TZVPPall (quadruple zeta from K on) with added diffuse functions, and with no counterpoise correction. Open shells are unrestricted, and so is a singlet where that lowers it. Each species has the spin that is lowest in ωB97M-V, which is the main method. ωB97M(2) is a double hybrid.", "CCSD(T)": "On restricted Hartree–Fock orbitals, in x2c-TZVPPall, plus MP2's change on going to x2c-QZVPPall with added diffuse functions. Hf to Hg instead have cc-pwCVTZ-PP and cc-pwCVQZ-PP, with core potentials. The valence is correlated, with any shells just under it, and the rest is frozen. It isn't extrapolated to a complete basis.", "thermal_terms": "An ideal gas at 1 bar, of rigid rotors with PBE0-D3(BJ)'s unscaled harmonic vibrations. The entropy of modes under about 100 cm⁻¹ is damped by Grimme's formula. Only one conformer counts, so entropies and free energies of floppy molecules are rough. All the methods share these terms, and the spin–orbit shift.", "charges_and_bond_orders": "Intrinsic charges and spin populations come from the DFT code's own form of intrinsic atomic orbitals, and bond orders are Wiberg–Mayer indices in similar orbitals.", "spin_orbit_coupling": "Its shift is that of self-consistent two-component PBE0, in a triple-zeta basis with spin–orbit core potentials on heavy atoms. A light degenerate radical has its first-order lowering instead, and a free F, Cl or Br atom has its hydride's shift plus that lowering (an atom's from the DFT code's built-in PBE atom)."}, "check_against_measurements": "This kind of step is unchecked, as the check had no such case. On 16 measured enthalpies of reductive elimination (of H2, CH4, SiH4 or a halogen, mostly from groups 13 and 14), ωB97M-V is off by a mean of 11 kJ/mol (3.7%), and passes the marks that were set beforehand.", "check_of_the_search": "Of 139 random reactions that were searched again, with 2.5 times the effort and other random starts, 0 of 263 species and 2 of 32 saddles came out over 4 kJ/mol lower. The largest fall in a barrier was 41 kJ/mol (13%). The reaction enthalpies moved by a mean of 0.1 kJ/mol (0.04%). That leaves out 1 whose repeat hadn't ended.", "products_less_reactants": {"enthalpy_at_298_K_kJ_per_mol": {"ωB97M-V": 115.0, "PBE0-D3(BJ)": 127.8, "r²SCAN-D4": 122.5, "ωB97M(2)": 115.9, "CCSD(T)": 113.7}, "agreement": "The 5 values agree on its sign. They span 14 kJ/mol, or 12% of ωB97M-V's.", "its_parts_kJ_per_mol": {"ωB97M-V electronic energy": 130.8, "spin–orbit shift": 0.1, "PBE0-D3(BJ) zero-point energy": -14.0, "heating to 298 K": -1.8}, "PBE0-D3(BJ)_entropy_at_298_K_J_per_mol_K": 126, "ωB97M-V_Gibbs_energy_at_1_bar_kJ_per_mol": {"298 K": 78, "500 K": 49, "700 K": 20}, "D3(BJ)_dispersion's_part_of_PBE0's_value_kJ_per_mol": 12.1}, "barrier": {"path": "One step, in the reactant's spin, in which a hydrogen moves from the ligand's β carbon to the centre, through a four-membered ring. No other mechanism was searched, and one may be faster.", "search": "It's the lowest found in 40 tries with the learned potential OrbMol-v2, refined in ωB97M-V. It was followed downhill to both sides in ωB97M-V too.", "check_against_measurements": "This reaction counts as unchecked, as the check had too few cases like it. A check on 9 measured activation energies (of β-hydride elimination from alkyls of B, Al and Ga, and of the decay of SiH4, Si2H6 and GeH4) missed its marks, as only 5 gave a saddle in PBE0. With ωB97M-V added for such saddles, 9 of the same cases give one, and ωB97M-V is off by a mean of 10 kJ/mol (6.3%), and most on Si2H6, whose saddle lies under its products. Its changes between like molecules are 83% off, and too few are clear for a verdict.", "notes": ["PBE0-D3(BJ) gave no saddle here that could be followed down to both sides, so for this barrier the structures and vibrations of the saddle and the reactants are ωB97M-V's.", "In enthalpy the saddle lies below the separate products, so parting those takes more than this barrier."], "from_the_separate_reactants_to_the_saddle_without_tunnelling": {"enthalpy_at_298_K_kJ_per_mol": {"ωB97M-V": 88.9, "PBE0-D3(BJ)": 102.1, "r²SCAN-D4": 92.8, "ωB97M(2)": 89.6, "CCSD(T)": 89.7}, "agreement": "The 5 values agree on its sign. They span 13 kJ/mol, or 15% of ωB97M-V's.", "its_parts_kJ_per_mol": {"ωB97M-V electronic energy": 99.7, "spin–orbit shift": 0.1, "ωB97M-V zero-point energy": -3.2, "heating to 298 K": -7.7}, "ωB97M-V_entropy_at_298_K_J_per_mol_K": -73, "ωB97M-V_Gibbs_energy_at_1_bar_kJ_per_mol": {"298 K": 111, "500 K": 120, "700 K": 127}, "D3(BJ)_dispersion's_part_of_PBE0's_value_kJ_per_mol": -9.0}, "saddle_in_ωB97M-V_with_PBE0's_charges_and_orders": {"imaginary_wavenumber_cm⁻¹": 111, "breaking": [{"bond": "C–H", "length_Å": 2.031, "order": 0.17}, {"bond": "Zr–C", "length_Å": 2.56, "order": 0.3}], "forming": [{"bond": "Zr–H", "length_Å": 1.89, "order": 0.61}], "moving_hydrogen's_intrinsic_charge_e": -0.22, "centre's_intrinsic_charge_e": 1.18, "atoms_Å": "Zr 0.000 0.000 0.000; C -0.494 2.544 0.532; C -1.534 1.603 -0.068; H -0.769 2.916 1.518; H 0.512 2.069 0.712; H -0.242 3.383 -0.113; H -1.859 1.906 -1.061; H -2.402 1.466 0.570; C 2.020 0.042 1.795; C 0.567 -0.285 2.149; H 2.713 -0.772 2.007; H 2.185 0.249 0.702; H 2.393 0.939 2.286; H 0.145 0.430 2.856; H 0.456 -1.283 2.574; C 0.330 0.013 -2.732; C 1.276 0.678 -1.732; H -0.082 0.700 -3.469; H 0.789 -0.820 -3.265; H -0.582 -0.428 -2.251; H 2.304 0.333 -1.840; H 1.278 1.764 -1.842; C -0.390 -2.659 -0.486; C 0.927 -2.348 -0.426; H -0.930 -2.994 0.387; H -1.562 -1.007 -0.342; H -0.900 -2.784 -1.429; H 1.504 -2.182 -1.326; H 1.471 -2.417 0.507"}}, "rates": {"method": "Transition-state theory for this one path, with no tunnelling or recrossing. It's capped where the step or its reverse would outrun the collisions of hard spheres 5 Å across. It's the forward rate alone, in the high-pressure limit, so a small molecule at a reactor's pressure can be far slower, and a surface far faster. The rates aren't checked against measurements, and an error of 10 kJ/mol changes one 8-fold at 300 °C. The methods share their entropies, whose error can be tenfold too, and isn't in the spread.", "200 °C": {"log10_of_the_rate_per_s": {"ωB97M-V": -0.1, "PBE0-D3(BJ)": -1.6, "r²SCAN-D4": -0.5, "ωB97M(2)": -0.2, "CCSD(T)": -0.2}, "spread_across_methods_in_powers_of_ten": 1.5, "in_ωB97M-V": {"set_by": "the saddle", "ΔH_kJ_per_mol": 88, "log10_of_the_prefactor_of_exp(−ΔH/RT)_per_s": 9.6}}, "300 °C": {"log10_of_the_rate_per_s": {"ωB97M-V": 1.9, "PBE0-D3(BJ)": 0.7, "r²SCAN-D4": 1.5, "ωB97M(2)": 1.8, "CCSD(T)": 1.8}, "spread_across_methods_in_powers_of_ten": 1.2, "in_ωB97M-V": {"set_by": "the saddle", "ΔH_kJ_per_mol": 87, "log10_of_the_prefactor_of_exp(−ΔH/RT)_per_s": 9.8}}, "400 °C": {"log10_of_the_rate_per_s": {"ωB97M-V": 3.4, "PBE0-D3(BJ)": 2.3, "r²SCAN-D4": 3.0, "ωB97M(2)": 3.3, "CCSD(T)": 3.3}, "spread_across_methods_in_powers_of_ten": 1.0, "in_ωB97M-V": {"set_by": "the saddle", "ΔH_kJ_per_mol": 87, "log10_of_the_prefactor_of_exp(−ΔH/RT)_per_s": 10.1}}}, "species": [{"species": "ZrEt4", "name": "tetraethylzirconium", "formula": "C8H20Zr", "spin": "singlet", "starts_relaxed": {"by the learned potential": 32, "by DFT, until clearly higher": 3}, "in_PBE0-D3(BJ)": {"bonds_to_the_centre": [{"ligand": "Et", "count": 4, "distances_Å": {"Zr–C": 2.226}, "bond_order": 0.85, "relaxed_force_constant_N_per_m": 173, "ligand's_intrinsic_charge_e": -0.37}], "angles_degrees": {"C–Zr–C": [107, 110, 111]}, "centre's_charge_e": {"intrinsic": 1.46, "Bader": 2.18}, "dipole_moment_D": 0.13, "highest_filled_level_eV": -6.7, "orbital_gap_eV": 5.97, "zero_point_energy_kJ_per_mol": 660.4, "entropy_at_298_K_J_per_mol_K": 563, "strongest_harmonic_infrared_bands_[cm⁻¹,km/mol]": [[517, 74], [3014, 88], [3019, 99], [3072, 141], [3092, 122]], "atoms_Å": "Zr 0.000 0.000 0.000; C -2.932 0.388 1.115; C -2.007 0.963 0.045; H -3.157 -0.667 0.933; H -2.485 0.448 2.113; H -3.892 0.910 1.174; H -1.836 2.035 0.226; H -2.469 0.894 -0.949; C 0.646 1.942 2.470; C 1.296 0.909 1.552; H 1.312 2.277 3.271; H 0.340 2.834 1.917; H -0.253 1.549 2.954; H 1.650 0.045 2.138; H 2.192 1.325 1.071; C -0.077 0.450 -3.135; C 0.921 0.163 -2.014; H -0.560 1.422 -3.009; H 0.387 0.453 -4.127; H -0.877 -0.297 -3.167; H 1.425 -0.800 -2.189; H 1.719 0.918 -1.999; C -1.174 -2.732 -0.696; C -0.290 -2.166 0.416; H -1.453 -3.778 -0.529; H -2.114 -2.178 -0.797; H -0.676 -2.692 -1.669; H 0.658 -2.713 0.477; H -0.777 -2.279 1.394"}}, {"species": "ZrHEt3", "name": "triethylhydridozirconium", "formula": "C6H16Zr", "spin": "singlet", "starts_relaxed": {"by the learned potential": 36, "by DFT, until clearly higher": 3}, "in_PBE0-D3(BJ)": {"bonds_to_the_centre": [{"ligand": "H", "count": 1, "distances_Å": {"Zr–H": 1.881}, "bond_order": 0.79, "relaxed_force_constant_N_per_m": 143, "ligand's_intrinsic_charge_e": -0.33}, {"ligand": "Et", "count": 2, "distances_Å": {"Zr–C": 2.204}, "bond_order": 0.85, "relaxed_force_constant_N_per_m": 192, "ligand's_intrinsic_charge_e": -0.29}, {"ligand": "Et", "count": 1, "distances_Å": {"Zr–C": 2.218}, "bond_order": 0.85, "relaxed_force_constant_N_per_m": 173, "ligand's_intrinsic_charge_e": -0.35}], "angles_degrees": {"C–Zr–C": [109, 110], "C–Zr–H": [97, 115, 116]}, "centre's_charge_e": {"intrinsic": 1.26, "Bader": 2.11}, "dipole_moment_D": 1.79, "highest_filled_level_eV": -6.52, "orbital_gap_eV": 5.75, "zero_point_energy_kJ_per_mol": 512.2, "entropy_at_298_K_J_per_mol_K": 470, "strongest_harmonic_infrared_bands_[cm⁻¹,km/mol]": [[619, 130], [704, 100], [1568, 214], [1581, 127], [3072, 78]], "atoms_Å": "Zr 0.000 0.000 0.000; H -0.843 -0.674 -1.540; C -2.051 -1.120 1.215; C -0.720 -0.866 1.895; H -2.016 -0.983 0.091; H -2.416 -2.144 1.303; H -2.834 -0.441 1.552; H -0.188 -1.784 2.153; H -0.784 -0.225 2.772; C -1.153 2.228 -0.737; C 0.051 2.197 0.181; H -1.031 2.855 -1.621; H -2.072 2.517 -0.227; H -1.396 1.220 -1.204; H 0.945 2.639 -0.263; H -0.125 2.634 1.162; C 2.677 -0.105 -1.698; C 2.042 -0.733 -0.459; H 3.696 -0.462 -1.880; H 2.739 0.984 -1.614; H 2.096 -0.325 -2.597; H 2.008 -1.827 -0.551; H 2.647 -0.524 0.438"}}, {"species": "C2H4", "name": "ethylene", "formula": "C2H4", "smiles": "C=C", "spin": "singlet"}], "run_times": ["search over shapes, conformers and spins, with the learned potential OrbMol-v2, 3 runs (6 to 29 atoms): 14 to 214 s each on 4 vCPUs (AMD EPYC).", "PBE0-D3(BJ) relaxations and vibrations, in the DFT code (29 atoms): 427 s on 16 vCPUs (AMD EPYC).", "single points in four functionals, with PBE0's charges and bond orders, in the DFT code, 3 runs (29 atoms): 146 to 156 s each on 16 vCPUs (AMD EPYC).", "PBE0-D3(BJ) relaxations and vibrations, in the DFT code (23 atoms): 381 s on 8 vCPUs (AMD EPYC).", "single points in four functionals, with PBE0's charges and bond orders, in the DFT code (23 atoms): 141 s on 8 vCPUs (AMD EPYC).", "PBE0-D3(BJ) relaxations and vibrations, in the DFT code (6 atoms): 10 s on 4 vCPUs (AMD EPYC).", "single points in four functionals, with PBE0's charges and bond orders, in the DFT code (6 atoms): 17 s on 4 vCPUs (AMD EPYC).", "PBE0 single points without and with spin–orbit coupling, in the DFT code, 4 runs (23 to 29 atoms): 16 to 35 s each on 8 vCPUs (AMD EPYC).", "CCSD(T) in a triple-zeta basis, and MP2 in a quadruple-zeta one, in the DFT code (29 atoms): 37 s on one H100.", "CCSD(T) in a triple-zeta basis, and MP2 in a quadruple-zeta one, in the DFT code (23 atoms): 331 s on 32 vCPUs (Intel Xeon).", "PBE0 single points without and with spin–orbit coupling, in the DFT code (6 atoms): 3 s on 4 vCPUs (AMD EPYC).", "CCSD(T) in a triple-zeta basis, and MP2 in a quadruple-zeta one, in the DFT code (6 atoms): 5 s on 4 vCPUs (AMD EPYC).", "search for the saddle point, with the learned potential OrbMol-v2 (29 atoms): 1,350 s on 4 vCPUs (AMD EPYC).", "PBE0-D3(BJ) saddle search and vibrations, in the DFT code (29 atoms): 920 s on 16 vCPUs (AMD EPYC).", "ωB97M-V saddle search, relaxations and vibrations, in the DFT code (29 atoms): 1,404 s on 16 vCPUs (AMD EPYC).", "CCSD(T) in a triple-zeta basis, and MP2 in a quadruple-zeta one, in the DFT code, 2 runs (29 atoms): 34 to 35 s each on one H200."]}